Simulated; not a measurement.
{"property": "adsorption energy", "adsorbate": "N2O", "adsorbate_name": "nitrous oxide", "adsorbate_formula": "N2O", "surface": "bare TiN(100)", "series": ["Adsorption of oxidants on bare TiN(100), changing the oxidant", "Adsorption of N2O on the metals, nitrides and oxides that meet in selective deposition, changing the surface"], "definition": "The energy of the slab with one adsorbate, less those of the relaxed clean slab and the free adsorbate, so that a negative one means binding. It has no zero-point, thermal or spin–orbit term.", "method": "Plane-wave PAW DFT, with a dipole correction and Gaussian smearing of 0.2 eV, extrapolated to none. r²SCAN+rVV10 relaxed the slabs at a cutoff of 570 eV with a shifted 2×2 mesh, and their energies are single points with a Γ-centred 3×3 mesh. rev-vdW-DF2 and vdW-DF2 each relaxed the lowest structure and its references again, with no search of its own (so a looser form may be lower in it) and with the slab scaled to its own lattice, at 510 eV (570 for vdW-DF2). The free adsorbate is in a box, at Γ with 0.01 eV of smearing. The DFT code's cutoffs are the middle of a smooth edge, and its single points have its search for lower electronic states. The slab's runs have no spin.", "slab": "The slab was cut from the bulk crystal, with 4 atomic layers. The lowest 2 are held at the bulk's places. Its cell has 52 Ti and 52 N, and one adsorbate on one side, which is 0.86 per nm².", "search": "The learned potential PET-MAD with D3 and another learned potential proposed poses from 208 starts and 24 further moves. DFT took a few steps in 12 trials, and went on to relax 3. The search was for the whole molecule, and didn't look for its reactions, whose products may lie much lower. Starts were put in contact, so a barrier may lie between the gas and a structure here.", "known_errors": "Against 5 measured energies of small molecules on RuO₂, IrO₂ and TiN, r²SCAN+rVV10 failed our check. It missed them by 0.47 eV on average (41% of their mean), mostly binding too strongly. The other methods' errors in the energies were 31% in rev-vdW-DF2, 17% in vdW-DF2 and 36% in RPBE. Against the RPA on its own structures, on Cu, Ru, Mo and TiN, r²SCAN+rVV10 bound molecules more strongly by 0.42 eV on average (44%, in 38 cases), and atoms and radicals by 0.45 eV (12%, in 17). rev-vdW-DF2 did so by 21% and 13%. In 70 random cases, two searches that were at least as thorough as this one differed by over 0.05 eV in five (by up to 1.2 eV, or about 50%), and in a sixth only one of them found a minimum with the molecule whole. So a lower structure is missed in a few per cent or more. In 25 cases, 1.3 to 2 times the area moved the energy by 0.02 eV on average (1%), and 0.19 at most. On ten metallic faces two more held layers moved CO's and O's energies by 0.06 eV on average (2%), and by 0.13 at most. ", "adsorption_energy_eV": {"r²SCAN+rVV10": -1.26, "rev-vdW-DF2": -0.92, "vdW-DF2": null}, "why_null": {"vdW-DF2": "It didn't keep this form in that functional. It is split into N2 (bonded to the surface's Ti) and O (bonded to the surface's Ti). Within the adsorbate 1 N–O bond opened. Within the slab 1 Ti–N bond opened."}, "agreement": "The 2 functionals agree on the sign. They span 0.34 eV, or 27% of r²SCAN+rVV10's value.", "lower_product_from_another_start": {"about": "So in r²SCAN+rVV10 the whole adsorbate is at best metastable. The barrier to this wasn't calculated and may be high, and other products may lie lower.", "binding": "It is split into N2 (bonded to the surface's Ti) and O (bonded to the surface's Ti). Within the adsorbate 1 N–O bond opened. Within the slab 1 Ti–N bond opened.", "energy_from_the_same_zero_eV": {"r²SCAN+rVV10": -4.28, "rev-vdW-DF2": -3.81, "vdW-DF2": -4.65}}, "log10_of_the_desorption_rate_per_s": {"about": "Only an estimate, which takes the binding energy for the barrier. Its prefactor of 1e16 per second is assumed, and could be off by two or three powers of ten. Each 0.1 eV of error in the energy is about another, and r²SCAN+rVV10 mostly binds too strongly, so the true rate is probably higher, and may lie outside the range. A reaction may come first.", "150 °C": {"r²SCAN+rVV10": 1, "range_over_the_functionals": [1, 5]}, "300 °C": {"r²SCAN+rVV10": 5, "range_over_the_functionals": [5, 8]}}, "in_r²SCAN+rVV10": {"geometry": {"about": "A bond here is a distance within 0.4 Å of the sum of two covalent radii, or 0.3 Å with H.", "binding": "2 of its N are each bonded to 1 Ti of the surface; its O is bonded to 1 Ti of the surface.", "bonds_to_the_surface": {"adsorbate N (which had bonds to 1 N and 1 O) to surface Ti (which had 5 N among its neighbours)": {"ang": [1.94], "bond_index_ICOBI": [0.6]}, "adsorbate O (which had bonds to 1 N) to surface Ti (which had 5 N among its neighbours)": {"ang": [2.14], "bond_index_ICOBI": [0.41]}, "adsorbate N (which had bonds to 1 N) to surface Ti (which had 5 N among its neighbours)": {"ang": [2.25], "bond_index_ICOBI": [0.59]}}, "height_of_its_lowest_N_over_the_outermost_N_and_Ti_ang": 1.87, "its_most_changed_bonds_free_and_adsorbed_ang": {"N–O": [[1.179, 1.319]], "N–N": [[1.126, 1.205]]}, "angles_free_and_adsorbed_deg": {"at its bonded N": [[180.0], [136.6]]}, "largest_move_in_the_slab_but_for_H_ang": {"Ti": 0.35}, "shortest_distance_to_its_periodic_images_ang": 8.94}, "parts_of_the_energy_eV": {"straining_the_slab": 1.21, "straining_the_adsorbate": 1.83, "joining_the_two_in_those_shapes": -4.3}, "rVV10's_term_within_the_whole_eV": -0.21, "bader_charges_e": {"net_on_the_adsorbate's_atoms": -1.05, "at_its_closest_bonds_before_and_after": {"adsorbate N (which had bonds to 1 N and 1 O)": [0.17, -0.05], "adsorbate O (which had bonds to 1 N)": [-0.36, -0.67], "adsorbate N (which had bonds to 1 N)": [0.19, -0.33], "surface Ti (which had 5 N among its neighbours)": [1.84, 1.93]}}, "dipole_of_the_free_adsorbate_debye": 0.12, "work_function_clean_and_covered_eV": [2.78, 3.81], "d_band_centre_of_the_clean_site_from_the_fermi_level_eV": {"Ti": 0.83}, "vibrations": {"about": "Harmonic and unscaled. The slab is fixed but for atoms bonded to the adsorbate (unless 6.5 or more times as heavy as their partner), so some modes are partly the slab's. The zero-point change is with all of it fixed. The adsorbed list has only modes with over 12% of their kinetic energy on the adsorbate. Modes against the surface are rough, and those under 100 cm⁻¹ aren't listed.", "free_per_cm": [2343, 1338, 617, 616], "adsorbed_per_cm": [1654, 1028, 731, 465, 435, 323, 227, 219, 183, 159, 133], "change_of_zero_point_energy_on_adsorption_eV": 0.0}, "other_relaxed_structures": [{"binding": "1 of its N is bonded to 2 Ti of the surface; 1 of its N is bonded to 1 Ti of the surface; its O is bonded to 1 Ti of the surface.", "closest_bonds": ["adsorbate N (which had bonds to 1 N and 1 O) to surface Ti (which had 5 N among its neighbours), 1.98 Å", "adsorbate N (which had bonds to 1 N) to surface Ti (which had 5 N among its neighbours), 2.19 Å"], "energy_from_the_same_zero_eV": -1.02}], "structure": {"about": "In Å, from the slab's nearest atom, with z along the outward normal.", "cell_ang": [[10.77, 0.0, 0.0], [0.0, 10.77, 0.0], [0.0, 0.0, 23.0]], "adsorbate": ["N -0.05 0.04 2.24", "N -0.91 0.61 1.61", "O -1.98 1.32 1.87"], "nearest_atoms_of_the_slab": ["Ti 0.00 0.00 0.00", "Ti -2.49 1.66 -0.18", "N -0.34 2.11 -0.31", "N -2.08 -0.50 -0.31", "N -4.52 1.22 -0.19", "N -2.86 3.71 -0.19", "N 2.11 0.41 -0.22", "N 0.44 -2.10 -0.22", "Ti -1.63 -2.53 -0.36", "Ti 1.71 2.47 -0.36", "Ti -4.12 -0.86 -0.35", "Ti -0.79 4.14 -0.35"]}}, "as_the_other_functionals_relaxed_it": {"rev-vdW-DF2": {"lattice_longer_by_percent": 0.1, "bond_from_its_N_to_Ti_ang": 1.97}}, "orbital_levels_from_the_vacuum_eV": {"about": "An empty level within 1.2 eV of the vacuum is left out.", "r²SCAN+rVV10": {"free_adsorbate": {"highest_filled": -8.64, "lowest_empty": -1.22}}}, "runs_below": "They are those on the slab with its adsorbate, and any that ran out of memory. The references' had like inputs, and are left out with their warnings. The first steps were stopped after six on purpose, which the DFT code can call a failure.", "run_times": ["relaxations with a learned potential, and not DFT (107 atoms): 26 s on one shared H100.", "search for poses with the learned potential PET-MAD-S 1.6.0 and D3 (107 atoms): 784 s on 16 vCPUs (AMD EPYC).", "r²SCAN+rVV10 first steps from several poses in the DFT code, 4 runs (107 atoms): 394 to 725 s each on 8 vCPUs (AMD EPYC).", "r²SCAN+rVV10 relaxation, 3 runs (107 atoms): 166 to 499 s each on 8 vCPUs (AMD EPYC, Intel Xeon).", "r²SCAN+rVV10 forces at displaced structures, for vibrations, in the DFT code (107 atoms): 2,892 s on 8 vCPUs (Intel Xeon).", "run in the DFT code that needed more memory: 599 s on 8 vCPUs (AMD EPYC).", "r²SCAN+rVV10 single point (107 atoms): 368 s on 16 vCPUs (AMD EPYC).", "r²SCAN+rVV10 single point, 2 runs (107 atoms): 397 to 401 s each on 8 vCPUs (AMD EPYC).", "rev-vdW-DF2 relaxation, 2 runs (107 atoms): 146 to 182 s each on 8 vCPUs (AMD EPYC).", "rev-vdW-DF2 single point, 2 runs (107 atoms): 91 to 147 s each on 8 vCPUs (AMD EPYC).", "vdW-DF2 relaxation, 2 runs (107 atoms): 182 to 383 s each on 8 vCPUs (AMD EPYC, Intel Xeon).", "vdW-DF2 single point, 2 runs (107 atoms): 125 to 387 s each on 8 vCPUs (AMD EPYC, Intel Xeon)."]}